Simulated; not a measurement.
{"formula": "TmBe13", "space_group": "Fm-3c", "property": "relaxed structure and formation energy", "method": {"name": "r²SCAN", "program": "our DFT code", "known_error": "On compounds of trivalent lanthanides with 4f in the core in our tests, it missed measured volumes by 1.5% and five formation enthalpies by 0.1 eV per atom on average. Its competing phases and elements may have used one too. Put on one zero, their energies agreed within 0.13 meV per atom in nine of ten, but about one magnetic run in fifty ended in another state."}, "notes": ["A learned potential took the relaxation's first steps, and DFT finished it. No distortion of lower symmetry was looked for, except any that an order of spins or orbitals brings, so the crystal may be unstable against one.", "The hull is built from a list of measured and predicted phases of these elements, in the same method. Most of those were relaxed by a learned potential and then loosely by DFT, which in a few left the potential's cell as it was.", "The states at the Fermi level are averaged over about 0.1 eV.", "A label such as Be1 counts that element's sites, in the structure's order.", "Our list of phases has no other structure of this formula, so none was compared.", "Tm is calculated as trivalent, with its 4f electrons held in the core, so their moment and levels are left out. Its PAW file is pslibrary's, regenerated with an added f projector that was set by agreement with VASP."], "values": {"formation_energy_eV_per_atom": -0.198, "energy_above_hull_meV_per_atom": 0, "band_gap_eV": 0.0, "states_at_fermi_level_per_eV_per_atom": 0.17, "unenhanced_sommerfeld_coefficient_mJ_per_K2_per_mol_of_atoms": 0.41, "density_g_per_cm3": 3.65, "volume_Å3_per_atom": 9.29, "magnetic_order_without_4f_moments": "none", "dimensions_of_bonding": 3, "is_polar": false, "nearest_neighbours_Å": {"Be–Be": 2.13, "Tm–Be": 2.98}, "neighbours": {"Tm": "24 Be at 2.98 Å", "Be1": "12 Be at 2.13 Å [icosahedron]", "Be2": "10 Be at 2.13 to 2.32 Å and 2 Tm at 2.98 Å"}, "lowest_mixture_of_other_formulas": [{"formula": "Tm2Be17", "space_group": "R-3m", "share_of_atoms": 0.679, "formation_energy_eV_per_atom": -0.163, "structure_is_by_analogy": true}, {"formula": "Be", "share_of_atoms": 0.321}], "energy_above_that_mixture_meV_per_atom": -88}, "measured": ["Measured: density 3.589 g/cm³ (X-ray density)."], "structure": {"cell": {"a": 10.132}, "sites": [["Tm", "8a", 0.25, 0.25, 0.25], ["Be", "8b", 0, 0, 0], ["Be", "96i", 0, 0.1144, 0.1768]], "relaxed_in": "r²SCAN", "before_relaxation": {"source": "a calculated one from the Materials Project", "space_group": "Fm-3c", "cell": {"a": 10.152}, "sites": [["Tm", "8a", 0.25, 0.25, 0.25], ["Be", "8b", 0, 0, 0], ["Be", "96i", 0, 0.1141, 0.1764]]}}, "notes_on_the_results": {"notes": ["The formation energy is relative to hcp Tm (with weak ferromagnetic 5d moments in r²SCAN; another order or stacking of that metal may lie slightly lower) and hcp Be.", "The relaxed crystal is itself among the listed phases, one from the Materials Project, and the Materials Project or the COD lists a sample in its space group.", "Formation energies here have false steps from one lanthanide to the next. The energy above the hull mostly cancels these steps. These calculations overstate the lanthanides' contraction. In our r²SCAN tests against measured cells, insulators' volumes were typically 2% too large with Pr or Nd and 1 to 2% too small with Dy to Tm, against 0.5% too large with Y, La or Lu.", "No moments survive from a start with parallel spins."]}, "run_times": {"relaxation_and_ground_state": ["The learned potential PET-OMat, first guess at the structure, which DFT may not use (28 atoms): 11 s on 4 vCPUs (Intel Xeon).", "Our DFT code, r²SCAN single point, 4 runs (28 atoms): from 5 s (5×5×5 k-mesh, light settings) to 11 s (7×7×7 k-mesh) on 4 vCPUs (AMD EPYC), summing to 34 s.", "Our DFT code, r²SCAN relaxation (28 atoms, 6×6×6 k-mesh, 5 steps): 7 s on 16 vCPUs (AMD EPYC).", "Our DFT code, r²SCAN single point with band energies (28 atoms, 6×6×6 k-mesh, bands at 47 k-points): 7 s on 16 vCPUs (AMD EPYC).", "Together these used 6.7 vCPU-minutes."]}}